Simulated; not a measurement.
{"formula": "Fe2ScO2(BO3)", "space_group": "Pbam", "property": "effective masses", "method": {"name": "r²SCAN+U without spin–orbit coupling or phonons, as the bare bands' conductivity masses, averaged over each edge's carriers at 300 K", "program": "The DFT code and BoltzTraP2 26.3.1"}, "notes": ["A carrier's mass is the harmonic mean over directions.", "The distance to the next band is the least at one k-point, among the states within 0.1 eV of the edge.", "A density-of-states mass is that of one band with both spins which would hold as many carriers.", "The moments are held in their order, which a real crystal may have lost at 300 K. Another order, even of nearly the same energy, can halve or double a heavy mass.", "Values are capped at 50 mₑ. A heavier mass is only rough, and the interpolation's noise can make it far too light.", "These masses can depend strongly on the U, and with the same U two codes differed by a quarter in one of our tests. Real carriers in such a crystal may hop as small polarons, which are left out.", "Coordinates of k are in the reciprocal axes of the conventional cell.", "The remaining notes are on the crystal's structure and ground state.", "In our tests on oxides, the gap in r²SCAN with a U missed measured ones by 0.5 eV on average, and was about as often too wide as too narrow.", "r²SCAN+U can choose the wrong magnetic order, or give one to a crystal that really has none."], "caution": "Some of these results are doubtful; see the notes after them.", "values": {"electron_mass_mₑ": 2.7, "electron_masses_by_direction_mₑ": {"along b": 2.3, "along c": 2.6, "along a": 3.2}, "electron_density_of_states_mass_mₑ": 1.6, "effective_density_of_conduction_states_at_300_K_per_cm3": 5.1e+19, "conduction_bottom_at": "zone-boundary point k = (0, 0, 0.5)", "distance_to_the_next_conduction_band_of_its_spin_eV": 0.03, "distance_to_the_conduction_bottom_of_the_other_spin_eV": 0.21, "hole_mass_mₑ": 5.8, "hole_masses_by_direction_mₑ": {"along c": 2.0, "along a": "over 50", "along b": "over 50"}, "hole_density_of_states_mass_mₑ": 7.9, "effective_density_of_valence_states_at_300_K_per_cm3": 5.6e+20, "valence_top_at": "zone-boundary point k = (0, 0, 0.5)", "distance_to_the_next_valence_band_of_its_spin_eV": 0.0, "distance_to_the_valence_top_of_the_other_spin_eV": 0.16}, "structure": {"cell": {"a": 9.57, "b": 12.503, "c": 3.162}, "sites": [["Fe", "2a", 0, 0, 0], ["Fe", "2d", 0, 0.5, 0.5], ["Fe", "4g", 0.001, 0.2772, 0], ["Sc", "4h", 0.2423, 0.116, 0.5], ["B", "4h", 0.23, 0.8631, 0.5], ["O", "4g", 0.1047, 0.1415, 0], ["O", "4g", 0.114, 0.5828, 0], ["O", "4h", 0.1257, 0.3618, 0.5], ["O", "4h", 0.1577, 0.7676, 0.5], ["O", "4h", 0.1567, 0.9583, 0.5]], "relaxed_in": "r²SCAN+U (U = 2.5 eV on Fe)", "starting_structure": "a calculated one from the Materials Project"}, "ground_state": {"method": "r²SCAN+U", "program": "dft", "energy_above_hull_meV_per_atom": 0, "magnetic_order": "ferrimagnetic", "kind_of_order_is_decided_in_this_method": false}, "notes_on_the_results": {"notes": ["Holes, whose edge lies at the zone-boundary point k = (0, 0, 0.5): 1.99 mₑ along c, 60 along a and 5000 along b, with a harmonic mean of 5.78. Their density-of-states mass, that of one band with both spins which would hold as many carriers as all their valleys do, is 7.90 mₑ. Two bands of one spin meet at the edge, to within 5 meV. The other spin's edge lies about 0.16 eV lower.", "The remaining notes are on the crystal's structure and ground state.", "The lowest calculated mixture of competing phases rests on the fitted energy of Fe, with which that metal's compounds are usually off by 0.1 eV for each of its atoms, and seldom by over 0.3. Alloys and other metal-rich compounds of Fe are left out in r²SCAN+U, and one of them might lower the mixture.", "The magnetic order is undecided, since the lowest states are too close to rank with confidence."], "on_the_method": {"known_error": "We have no test on magnets or on bands as narrow as its holes', whose masses depend strongly on the functional and the U, and whose real carriers often hop as small polarons."}}, "run_times": {"this_property": ["r²SCAN+U single point with band energies, 9 runs (36 atoms, 108 k-points, spin-polarised): from 27 s (bands at 1 k-point) to 2.0 min (bands at 160 k-points) on 16 vCPUs (AMD EPYC), summing to 11 min.", "BoltzTraP2, band interpolation and Boltzmann transport (36 atoms, 16 bands, 253 irreducible k-points): 13 s on 4 vCPUs (AMD EPYC).", "Together these used 2.9 vCPU-hours."]}}